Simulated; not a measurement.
{"formula": "ZnGa2O4", "space_group": "Fd-3m", "property": "the elastic constants, and the bulk, shear and Young's moduli, in a hybrid", "method": {"name": "small strains in a hybrid, starting from the crystal as relaxed in HSEsol", "program": "dft", "run_in": "HSEsol", "as_run": ["The DFT code strained the relaxed crystal in HSEsol. Its stresses are corrected for a coarse k-mesh by runs of r²SCAN."], "in_general": "The crystal is strained slightly along each independent direction, in the hybrid that relaxed it and its own magnetic order. Each cell's atoms are relaxed on a coarse k-mesh, and r²SCAN's change of stress on a fine one corrects for that, except in a magnetic or correlated insulator, or where a strain nearly closes r²SCAN's gap. The moduli are Hill's means at 0 K. The DFT code relaxes the crystal and each strained cell's atoms, and gives the stresses. Our own scripts combine them and fit the constants."}, "notes": ["The DFT code strained the relaxed crystal in HSEsol. Its stresses are corrected for a coarse k-mesh by runs of r²SCAN."], "values": {"bulk_modulus_in_GPa": 210, "shear_modulus_in_GPa": 92, "Young's_modulus_in_GPa": 241}, "structure": {"origin_choice": 2, "cell": {"a": 8.263}, "sites": [["Zn", "8a", 0.125, 0.125, 0.125], ["Ga", "16d", 0.5, 0.5, 0.5], ["O", "32e", 0.2617, 0.2617, 0.2617]], "relaxed_in": "HSEsol", "starting_structure": "a calculated one from the Materials Project"}, "notes_on_the_results": {"notes": ["Elastic constants in GPa (atoms relaxed under strains of about 1%): C₁₁ = 289, C₁₂ = 171, C₄₄ = 124.", "A polycrystal, by Hill's mean: bulk modulus 210 GPa, shear modulus 92.1 GPa, Young's modulus 241 GPa, Poisson's ratio 0.31.", "Held at the hybrid's lattice and not its own, and with its atoms relaxed, r²SCAN gives a bulk modulus of 219 GPa and a shear modulus of 88.1 GPa."]}, "run_times": {"this_calculation": ["r²SCAN relaxation in a fixed cell for the elastic constants (14 atoms, 5×5×5 k-mesh, 3 steps): 20 s on 4 vCPUs (AMD EPYC).", "r²SCAN relaxation in a fixed cell for the elastic constants, 2 runs (14 atoms, 5×5×5 k-mesh): 9 s (4 steps) and 11 s (5 steps) on 16 vCPUs (AMD EPYC).", "HSEsol relaxation in a fixed cell for the elastic constants, 2 runs (14 atoms, 3×3×3 k-mesh, 3 steps): 57 to 58 s each on 16 vCPUs (AMD EPYC).", "r²SCAN single point for the elastic constants, 4 runs (14 atoms): from 2 s (3×3×3 k-mesh) to 12 s (5×5×5 k-mesh) on 4 vCPUs (AMD EPYC), summing to 31 s.", "Together these used 39 vCPU-minutes."]}}